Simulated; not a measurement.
{"formula": "Ba2NbS4", "space_group": "I4/mmm", "property": "Bader charges", "method": {"name": "r²SCAN+rVV10, with Bader's analysis of the density", "program": "our DFT code", "known_error": "In our tests on over 100 crystals, our DFT code's and VASP's mean charges of an element differed by 0.01 e in the median, and by about 0.3 e at most, in perchlorates, where our DFT code's match a calculation with all the electrons."}, "notes": ["Sites are numbered by element in the order of the structure's list, and are given only where an element's atoms differ by 0.05 e or more.", "A Bader charge is not an oxidation state: in a salt it's usually smaller, and in an alloy it also counts how the atoms share the space.", "Our own script averages the atoms' charges, and gives any maximum of the density on a bond between two like atoms of a non-metal or metalloid to those atoms.", "Electrons between the atoms, as in an electride, count as an atom's unless the density has a maximum there.", "The remaining notes are on the crystal's structure and ground state.", "r²SCAN+rVV10 can give a metal moments that are too large, or that the real one lacks, and can choose the wrong order."], "structure": {"cell": {"a": 4.793, "c": 15.812}, "sites": [["Ba", "4e", 0, 0, 0.357], ["Nb", "2a", 0, 0, 0], ["S", "4c", 0, 0.5, 0], ["S", "4e", 0, 0, 0.1621]], "relaxed_in": "r²SCAN+rVV10", "starting_structure": "a calculated one from the Alexandria database"}, "values": {"mean_charges_e": {"Ba": 1.5, "Nb": 1.91, "S": -1.23}, "charges_of_unlike_sites_e": {"S1": -1.16, "S2": -1.3}, "mean_basin_volumes_Å3": {"Ba": 26.7, "Nb": 12.2, "S": 29.0}}, "ground_state": {"method": "r²SCAN+rVV10", "program": "our DFT code", "energy_above_hull_meV_per_atom": 15, "magnetic_order": "antiferromagnetic"}, "run_times": {"this_property": ["Our DFT code, r²SCAN+rVV10 single point with Bader charges (14 atoms, 256 k-points, spin-polarised): 36 s on 16 vCPUs (AMD EPYC)."]}}